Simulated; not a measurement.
{"formula": "Au2Se", "space_group": "P4/nmm", "property": "band gap", "method": {"name": "HSE06, without phonons or spin–orbit coupling, but for the values that name the coupling", "program": "dft", "known_error": "In our tests on 27 semiconductors to which it gave under 1 eV, HSE06 missed the measured gap by 0.2 eV on average."}, "notes": ["The change that spin–orbit coupling makes to the gap is from HSE06 made self-consistent with it.", "In our tests on 16 gaps under 4 eV, HSE06 with the coupling was 0.2 eV narrower than measured on average, and it can be 1 eV narrower in an ionic crystal."], "caution": "Some of these results are doubtful; see the notes after them.", "values": {"band_gap_eV": 0.33, "gap_type": "indirect", "valence_top_at": "Z", "conduction_bottom_at": "Γ", "least_direct_gap_eV": 1.12, "least_direct_gap_at": "Γ", "band_gap_with_spin_orbit_eV": 0.0}, "structure": {"origin_choice": 2, "cell": {"a": 5.706, "c": 4.421}, "sites": [["Au", "4d", 0, 0, 0], ["Se", "2c", 0.25, 0.25, 0.343]], "relaxed_in": "r²SCAN+rVV10", "starting_structure": "a calculated one from the Open Quantum Materials Database"}, "ground_state": {"method": "r²SCAN+rVV10", "program": "dft", "energy_above_hull_meV_per_atom": 106, "band_gap_eV": 0.0, "band_gap_with_spin_orbit_eV": 0.0, "magnetic_order": "none"}, "notes_on_the_results": {"notes": ["With the coupling, any gap is under 0.05 eV.", "The remaining notes are on the crystal's structure and ground state.", "The crystal's relaxation began in space group P2_1/m with 6 atoms in the primitive cell, and ended within 0.03 Å of the higher symmetry of space group P4/nmm.", "The ground state's bands, in r²SCAN+rVV10, touch or overlap only slightly, and that functional can close a real gap."]}, "run_times": {"this_property": ["HSE06 single point with band energies, 2 runs (6 atoms, bands at 6 k-points): 18 s (90 k-points) and 19 s (112 k-points) on 16 vCPUs (AMD EPYC).", "HSE06+SOC single point with band energies (6 atoms, 90 k-points, bands at 1 k-point): 2.2 min on 16 vCPUs (AMD EPYC).", "Together these used 45 vCPU-minutes."]}}